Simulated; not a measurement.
{"material": "amorphous Sr₀.₆Zr₀.₄O₁.₀₂N₀.₂₅ on GaN", "family": "amorphous insulators on GaN and silicon carbide", "design": {"channel": "GaN", "host": "Sr", "guest": "Zr", "share": 0.4, "nitrogen": 0.2}, "what": "one periodic stack of amorphous Sr₀.₆Zr₀.₄O₁.₀₂N₀.₂₅ and GaN(0001), with two interfaces", "formula": "Ga120Sr29Zr19H18N134O55", "method": "Quenched from the melt with the learned potential PET-MAD, and partly relaxed in r²SCAN with the channel's inner planes held. The barriers use this stack's line-up, HSE06 edges for the channel, and dielectric-dependent PBE0 edges for the vibrating glass. The channel is two mirrored halves, whose backs are capped with hydrogen and face each other across a gap.", "check_against_measurements": {"summary": "Barriers for holes were compared with 18 photoemission values from three groups, mostly of simple oxides on GaN. A change of insulator within one group's values was 0.63 eV off, against 1.03 eV for predicting no change, but among the metal oxides alone it was hardly better than predicting no change. Barriers for electrons failed the same check (1.6 eV off, no better than no change), and oxynitrides, the interface's own dipole and the other properties are unchecked.", "properties": {"barrier for holes": {"bar": "missed, with an error in a change of 0.63 eV, where 0.5 was allowed and predicting no change gives 1.03", "least_change_taken_as_resolved": "0.65 eV"}}, "failed": {"barrier for electrons": "an error in a change of 1.63 eV, against a bar of 0.50 and 1.60 for predicting no change"}}, "known_limit": "Against 12 measured cases on GaN and SiC, ten of this method's conduction edges were within about 0.8 eV, as often high as low. MgO's was about 3 eV too low, and that of an oxide of Al and Ti 1.5 eV too high. So a change in the barrier for electrons between insulators was no better than predicting none.", "caveats": ["By our own rule, a cell is partly crystallised if its cations' strongest Bragg peak is over half a perfect crystal's. Glassy ones have 0.15 to 0.4 of it, and some lie between.", "The hybrid's gaps of these glasses can miss those of real films by about 2 eV either way. Silica's is 9.9 eV against a measured 8.9 (Afanas'ev and Stesmans, 2000), and MgO's barriers on GaN are 2.3 eV for holes and 0.1 for electrons, against a measured 1.2 and 2.8 (Supardan and colleagues, 2019)."], "quench_ps": 13.8, "partly_crystallised": false, "strongest_bragg_peak_of_the_cations": 0.374, "barriers_ev": {"electrons": 1.695, "holes": -1.037}, "r2scan_gap_at_one_k_point_ev": 0.345, "largest_force_left_ev_angstrom": 0.231, "structure_from_learned_potential": {"lattice_angstrom": [[9.567, 5.524, 0.0], [-9.567, 5.524, 0.0], [0.0, 0.0, 49.6]], "sites_fractional": [["Ga", 0.0033, 0.5125, 0.5665], ["Ga", 0.1664, 0.8312, 0.5662], ["Ga", 0.9952, 0.9989, 0.5602], ["Ga", 0.1617, 0.3292, 0.5668], ["Ga", 0.3272, 0.66, 0.5649], ["Ga", 0.3372, 0.1673, 0.5682], ["Ga", 0.4892, 0.4978, 0.5681], ["Ga", 0.6828, 0.8343, 0.567], ["Ga", 0.4998, 0.9986, 0.559], ["Ga", 0.6673, 0.3395, 0.566], ["Ga", 0.8255, 0.664, 0.5556], ["Ga", 0.8332, 0.1724, 0.568], ["N", 0.1677, 0.6707, 0.5514], ["N", 0.3326, 0.9996, 0.5525], ["N", 0.1677, 0.1622, 0.5533], ["N", 0.327, 0.4944, 0.5521], ["N", 0.5062, 0.8313, 0.5553], ["N", 0.498, 0.3354, 0.554], ["N", 0.6559, 0.6601, 0.5515], ["N", 0.834, 0.0089, 0.5522], ["N", 0.6659, 0.1694, 0.5533], ["N", 0.8339, 0.501, 0.5509], ["N", 0.9971, 0.8325, 0.552], ["N", 0.9978, 0.3389, 0.5543], ["Ga", 0.1663, 0.6665, 0.5128], ["Ga", 0.3318, 0.0006, 0.5128], ["Ga", 0.1689, 0.1683, 0.5132], ["Ga", 0.3326, 0.4986, 0.5133], ["Ga", 0.5003, 0.831, 0.5133], ["Ga", 0.4996, 0.3342, 0.5142], ["Ga", 0.6617, 0.665, 0.512], ["Ga", 0.8323, 0.0017, 0.5127], ["Ga", 0.6687, 0.1688, 0.513], ["Ga", 0.834, 0.4975, 0.5118], ["Ga", 0.0022, 0.8345, 0.5115], ["Ga", 0.0003, 0.3344, 0.5143], ["N", 0.0, 0.5, 0.5004], ["N", 0.1667, 0.8333, 0.5004], ["N", 0.0, 0.0, 0.5004], ["N", 0.1667, 0.3333, 0.5004], ["N", 0.3333, 0.6667, 0.5004], ["N", 0.3333, 0.1667, 0.5004], ["N", 0.5, 0.5, 0.5004], ["N", 0.6667, 0.8333, 0.5004], ["N", 0.5, 0.0, 0.5004], ["N", 0.6667, 0.3333, 0.5004], ["N", 0.8333, 0.6667, 0.5004], ["N", 0.8333, 0.1667, 0.5004], ["Ga", 0.0, 0.5, 0.461], ["Ga", 0.1667, 0.8333, 0.461], ["Ga", 0.0, 0.0, 0.461], ["Ga", 0.1667, 0.3333, 0.461], ["Ga", 0.3333, 0.6667, 0.461], ["Ga", 0.3333, 0.1667, 0.461], ["Ga", 0.5, 0.5, 0.461], ["Ga", 0.6667, 0.8333, 0.461], ["Ga", 0.5, 0.0, 0.461], ["Ga", 0.6667, 0.3333, 0.461], ["Ga", 0.8333, 0.6667, 0.461], ["Ga", 0.8333, 0.1667, 0.461], ["N", 0.1667, 0.6667, 0.448], ["N", 0.3333, 1.0, 0.448], ["N", 0.1667, 0.1667, 0.448], ["N", 0.3333, 0.5, 0.448], ["N", 0.5, 0.8333, 0.448], ["N", 0.5, 0.3333, 0.448], ["N", 0.6667, 0.6667, 0.448], ["N", 0.8333, 1.0, 0.448], ["N", 0.6667, 0.1667, 0.448], ["N", 0.8333, 0.5, 0.448], ["N", 0.0, 0.8333, 0.448], ["N", 1.0, 0.3333, 0.448], ["Ga", 0.1667, 0.6667, 0.4086], ["Ga", 0.3333, 1.0, 0.4086], ["Ga", 0.1667, 0.1667, 0.4086], ["Ga", 0.3333, 0.5, 0.4086], ["Ga", 0.5, 0.8333, 0.4086], ["Ga", 0.5, 0.3333, 0.4086], ["Ga", 0.6667, 0.6667, 0.4086], ["Ga", 0.8333, 1.0, 0.4086], ["Ga", 0.6667, 0.1667, 0.4086], ["Ga", 0.8333, 0.5, 0.4086], ["Ga", 0.0, 0.8333, 0.4086], ["Ga", 1.0, 0.3333, 0.4086], ["N", 0.0, 0.5, 0.3957], ["N", 0.1667, 0.8333, 0.3957], ["N", 0.0, 0.0, 0.3957], ["N", 0.1667, 0.3333, 0.3957], ["N", 0.3333, 0.6667, 0.3957], ["N", 0.3333, 0.1667, 0.3957], ["N", 0.5, 0.5, 0.3957], ["N", 0.6667, 0.8333, 0.3957], ["N", 0.5, 0.0, 0.3957], ["N", 0.6667, 0.3333, 0.3957], ["N", 0.8333, 0.6667, 0.3957], ["N", 0.8333, 0.1667, 0.3957], ["Ga", 0.0, 0.5, 0.3562], ["Ga", 0.1667, 0.8333, 0.3562], ["Ga", 0.0, 0.0, 0.3562], ["Ga", 0.1667, 0.3333, 0.3562], ["Ga", 0.3333, 0.6667, 0.3562], ["Ga", 0.3333, 0.1667, 0.3562], ["Ga", 0.5, 0.5, 0.3562], ["Ga", 0.6667, 0.8333, 0.3562], ["Ga", 0.5, 0.0, 0.3562], ["Ga", 0.6667, 0.3333, 0.3562], ["Ga", 0.8333, 0.6667, 0.3562], ["Ga", 0.8333, 0.1667, 0.3562], ["N", 0.1667, 0.6667, 0.3433], ["N", 0.3333, 1.0, 0.3433], ["N", 0.1667, 0.1667, 0.3433], ["N", 0.3333, 0.5, 0.3433], ["N", 0.5, 0.8333, 0.3433], ["N", 0.5, 0.3333, 0.3433], ["N", 0.6667, 0.6667, 0.3433], ["N", 0.8333, 1.0, 0.3433], ["N", 0.6667, 0.1667, 0.3433], ["N", 0.8333, 0.5, 0.3433], ["N", 0.0, 0.8333, 0.3433], ["N", 1.0, 0.3333, 0.3433], ["H", 0.3333, 1.0, 0.3228], ["H", 0.1667, 0.1667, 0.3228], ["H", 0.3333, 0.5, 0.3228], ["H", 0.5, 0.8333, 0.3228], ["H", 0.6667, 0.6667, 0.3228], ["H", 0.6667, 0.1667, 0.3228], ["H", 0.8333, 0.5, 0.3228], ["H", 0.0, 0.8333, 0.3228], ["H", 1.0, 0.3333, 0.3228], ["Ga", 0.9991, 0.4967, 0.9981], ["Ga", 0.173, 0.8391, 0.9978], ["Ga", 0.0002, 0.0004, 0.0093], ["Ga", 0.1648, 0.3319, 0.0007], ["Ga", 0.3332, 0.6666, 0.0081], ["Ga", 0.3338, 0.167, 0.9985], ["Ga", 0.5056, 0.509, 0.0012], ["Ga", 0.6731, 0.8396, 0.0013], ["Ga", 0.5014, 0.0001, 0.9996], ["Ga", 0.667, 0.3357, 0.997], ["Ga", 0.8329, 0.6728, 0.9982], ["Ga", 0.8393, 0.1711, 0.9963], ["N", 0.1659, 0.6689, 0.0125], ["N", 0.3354, 0.0019, 0.0126], ["N", 0.1697, 0.1678, 0.0136], ["N", 0.3327, 0.4986, 0.0137], ["N", 0.5021, 0.8342, 0.0133], ["N", 0.5, 0.3365, 0.0116], ["N", 0.6713, 0.6732, 0.0142], ["N", 0.8366, 0.0076, 0.0141], ["N", 0.6706, 0.1688, 0.011], ["N", 0.8328, 0.5027, 0.0112], ["N", 0.0049, 0.8341, 0.0131], ["N", 0.9998, 0.3334, 0.013], ["Ga", 0.1638, 0.6666, 0.0528], ["Ga", 0.3333, 0.0001, 0.0519], ["Ga", 0.1698, 0.169, 0.0535], ["Ga", 0.3334, 0.498, 0.0536], ["Ga", 0.502, 0.8356, 0.0534], ["Ga", 0.5009, 0.3333, 0.0516], ["Ga", 0.6681, 0.6675, 0.0528], ["Ga", 0.8319, 0.002, 0.0536], ["Ga", 0.6683, 0.1682, 0.0511], ["Ga", 0.8325, 0.4997, 0.0511], ["Ga", 0.0003, 0.8304, 0.0531], ["Ga", 0.9989, 0.3329, 0.052], ["N", 0.0, 0.5, 0.0653], ["N", 0.1667, 0.8333, 0.0653], ["N", 0.0, 0.0, 0.0653], ["N", 0.1667, 0.3333, 0.0653], ["N", 0.3333, 0.6667, 0.0653], ["N", 0.3333, 0.1667, 0.0653], ["N", 0.5, 0.5, 0.0653], ["N", 0.6667, 0.8333, 0.0653], ["N", 0.5, 0.0, 0.0653], ["N", 0.6667, 0.3333, 0.0653], ["N", 0.8333, 0.6667, 0.0653], ["N", 0.8333, 0.1667, 0.0653], ["Ga", 0.0, 0.5, 0.1047], ["Ga", 0.1667, 0.8333, 0.1047], ["Ga", 0.0, 0.0, 0.1047], ["Ga", 0.1667, 0.3333, 0.1047], ["Ga", 0.3333, 0.6667, 0.1047], ["Ga", 0.3333, 0.1667, 0.1047], ["Ga", 0.5, 0.5, 0.1047], ["Ga", 0.6667, 0.8333, 0.1047], ["Ga", 0.5, 0.0, 0.1047], ["Ga", 0.6667, 0.3333, 0.1047], ["Ga", 0.8333, 0.6667, 0.1047], ["Ga", 0.8333, 0.1667, 0.1047], ["N", 0.1667, 0.6667, 0.1176], ["N", 0.3333, 1.0, 0.1176], ["N", 0.1667, 0.1667, 0.1176], ["N", 0.3333, 0.5, 0.1176], ["N", 0.5, 0.8333, 0.1176], ["N", 0.5, 0.3333, 0.1176], ["N", 0.6667, 0.6667, 0.1176], ["N", 0.8333, 1.0, 0.1176], ["N", 0.6667, 0.1667, 0.1176], ["N", 0.8333, 0.5, 0.1176], ["N", 0.0, 0.8333, 0.1176], ["N", 1.0, 0.3333, 0.1176], ["Ga", 0.1667, 0.6667, 0.1571], ["Ga", 0.3333, 1.0, 0.1571], ["Ga", 0.1667, 0.1667, 0.1571], ["Ga", 0.3333, 0.5, 0.1571], ["Ga", 0.5, 0.8333, 0.1571], ["Ga", 0.5, 0.3333, 0.1571], ["Ga", 0.6667, 0.6667, 0.1571], ["Ga", 0.8333, 1.0, 0.1571], ["Ga", 0.6667, 0.1667, 0.1571], ["Ga", 0.8333, 0.5, 0.1571], ["Ga", 0.0, 0.8333, 0.1571], ["Ga", 1.0, 0.3333, 0.1571], ["N", 0.0, 0.5, 0.17], ["N", 0.1667, 0.8333, 0.17], ["N", 0.0, 0.0, 0.17], ["N", 0.1667, 0.3333, 0.17], ["N", 0.3333, 0.6667, 0.17], ["N", 0.3333, 0.1667, 0.17], ["N", 0.5, 0.5, 0.17], ["N", 0.6667, 0.8333, 0.17], ["N", 0.5, 0.0, 0.17], ["N", 0.6667, 0.3333, 0.17], ["N", 0.8333, 0.6667, 0.17], ["N", 0.8333, 0.1667, 0.17], ["Ga", 0.0, 0.5, 0.2095], ["Ga", 0.1667, 0.8333, 0.2095], ["Ga", 0.0, 0.0, 0.2095], ["Ga", 0.1667, 0.3333, 0.2095], ["Ga", 0.3333, 0.6667, 0.2095], ["Ga", 0.3333, 0.1667, 0.2095], ["Ga", 0.5, 0.5, 0.2095], ["Ga", 0.6667, 0.8333, 0.2095], ["Ga", 0.5, 0.0, 0.2095], ["Ga", 0.6667, 0.3333, 0.2095], ["Ga", 0.8333, 0.6667, 0.2095], ["Ga", 0.8333, 0.1667, 0.2095], ["N", 0.1667, 0.6667, 0.2224], ["N", 0.3333, 1.0, 0.2224], ["N", 0.1667, 0.1667, 0.2224], ["N", 0.3333, 0.5, 0.2224], ["N", 0.5, 0.8333, 0.2224], ["N", 0.5, 0.3333, 0.2224], ["N", 0.6667, 0.6667, 0.2224], ["N", 0.8333, 1.0, 0.2224], ["N", 0.6667, 0.1667, 0.2224], ["N", 0.8333, 0.5, 0.2224], ["N", 0.0, 0.8333, 0.2224], ["N", 1.0, 0.3333, 0.2224], ["H", 0.3333, 1.0, 0.2429], ["H", 0.1667, 0.1667, 0.2429], ["H", 0.3333, 0.5, 0.2429], ["H", 0.5, 0.8333, 0.2429], ["H", 0.6667, 0.6667, 0.2429], ["H", 0.6667, 0.1667, 0.2429], ["H", 0.8333, 0.5, 0.2429], ["H", 0.0, 0.8333, 0.2429], ["H", 1.0, 0.3333, 0.2429], ["Sr", 0.2134, 0.1914, 0.6957], ["Zr", 0.2751, 0.4524, 0.6283], ["Zr", 0.4828, 0.0, 0.7968], ["O", 0.8185, 0.1748, 0.6051], ["Sr", 0.59, 0.0706, 0.8658], ["O", 0.7316, 0.3309, 0.8606], ["Zr", 0.7003, 0.7078, 0.7476], ["Sr", 0.7442, 0.3876, 0.9072], ["Sr", 0.7101, 0.4024, 0.7021], ["Zr", 0.3445, 0.6958, 0.7454], ["O", 0.1684, 0.8315, 0.96], ["O", 0.177, 0.1891, 0.7474], ["O", 0.29, 0.6291, 0.6004], ["O", 0.637, 0.1838, 0.8141], ["O", 0.0515, 0.7508, 0.847], ["O", 0.862, 0.1697, 0.9591], ["Zr", 0.8621, 0.3597, 0.6235], ["O", 0.4416, 0.16, 0.7787], ["O", 0.6431, 0.5979, 0.9077], ["O", 0.5147, 0.5595, 0.9655], ["O", 0.1648, 0.3121, 0.9643], ["O", 0.0606, 0.6737, 0.6624], ["O", 0.4607, 0.9669, 0.6987], ["N", 0.2331, 0.6541, 0.7111], ["Zr", 0.2604, 0.8235, 0.6891], ["O", 0.8957, 0.243, 0.7934], ["Sr", 0.0456, 0.3222, 0.7558], ["O", 0.4063, 0.8943, 0.7607], ["Sr", 0.1571, 0.6366, 0.813], ["O", 0.8258, 0.1258, 0.8506], ["N", 0.1429, 0.2264, 0.9079], ["O", 0.6986, 0.6229, 0.6527], ["O", 0.3196, 0.1516, 0.9615], ["Sr", 0.0294, 0.4387, 0.687], ["Sr", 0.4111, 0.3716, 0.7597], ["O", 0.8199, 0.9249, 0.7446], ["Sr", 0.4773, 0.6402, 0.8822], ["O", 0.3583, 0.1128, 0.8526], ["Sr", 0.949, 0.113, 0.6422], ["N", 0.9638, 0.6328, 0.9077], ["Zr", 0.987, 0.6583, 0.9462], ["Sr", 0.0986, 0.5584, 0.881], ["N", 0.4911, 0.6339, 0.7412], ["Sr", 0.0395, 0.944, 0.7492], ["O", 0.9891, 0.5528, 0.6025], ["O", 0.3805, 0.3912, 0.8659], ["O", 0.7254, 0.9548, 0.663], ["Sr", 0.5479, 0.3783, 0.6343], ["O", 0.7042, 0.8772, 0.9654], ["O", 0.3373, 0.6344, 0.6504], ["Sr", 0.5595, 0.3577, 0.8362], ["Sr", 0.2262, 0.0874, 0.8093], ["Sr", 0.7817, 0.0645, 0.7103], ["N", 0.6952, 0.5886, 0.7817], ["Sr", 0.8799, 0.7655, 0.8813], ["O", 0.4653, 0.3158, 0.7126], ["Sr", 0.9137, 0.7831, 0.6821], ["O", 0.3341, 0.3648, 0.6568], ["O", 0.7731, 0.831, 0.5978], ["N", 0.0082, 0.4924, 0.9605], ["O", 0.5855, 0.8968, 0.8053], ["O", 0.7054, 0.3761, 0.6014], ["Sr", 0.5789, 0.0503, 0.6566], ["N", 0.7548, 0.3171, 0.6571], ["Sr", 0.7427, 0.3567, 0.7723], ["Sr", 0.5973, 0.7523, 0.634], ["O", 0.4898, 0.9821, 0.9628], ["O", 0.2322, 0.5271, 0.9188], ["Sr", 0.8347, 0.0135, 0.8085], ["O", 0.432, 0.2314, 0.9097], ["Zr", 0.2318, 0.8971, 0.8618], ["O", 0.9392, 0.3155, 0.9028], ["O", 0.7201, 0.6755, 0.839], ["O", 0.0613, 0.406, 0.8421], ["Zr", 0.4934, 0.1463, 0.9411], ["O", 0.6386, 0.3172, 0.9596], ["N", 0.7538, 0.6377, 0.7162], ["O", 0.5589, 0.7956, 0.9217], ["O", 0.8334, 0.3117, 0.7291], ["O", 0.1155, 0.169, 0.8513], ["N", 0.3198, 0.8921, 0.6474], ["Zr", 0.8527, 0.3174, 0.8295], ["Zr", 0.9598, 0.16, 0.8838], ["Zr", 0.709, 0.0088, 0.933], ["O", 0.0719, 0.4307, 0.6382], ["Zr", 0.6659, 0.7002, 0.9421], ["O", 0.2208, 0.5571, 0.7726], ["Sr", 0.0668, 0.027, 0.9395], ["O", 0.9854, 0.881, 0.7966], ["N", 0.6108, 0.1042, 0.9147], ["Sr", 0.3387, 0.7808, 0.9313], ["Zr", 0.2673, 0.1855, 0.8835], ["O", 0.1525, 0.2928, 0.6025], ["O", 0.3622, 0.1584, 0.6047], ["O", 0.3353, 0.3573, 0.8076], ["O", 0.1708, 0.9296, 0.7069], ["Sr", 0.5201, 0.6551, 0.8066], ["Sr", 0.4027, 0.0808, 0.7329], ["Zr", 0.2303, 0.9891, 0.6279], ["Zr", 0.8523, 0.6751, 0.8108], ["N", 0.8396, 0.706, 0.9606], ["Sr", 0.5009, 0.553, 0.6929], ["O", 0.3239, 0.811, 0.8809], ["Zr", 0.1885, 0.6822, 0.6303], ["O", 0.3137, 0.9041, 0.8201], ["N", 0.1505, 0.8287, 0.6031], ["O", 0.0509, 0.9599, 0.6445], ["N", 0.8493, 0.9881, 0.9072], ["N", 0.8856, 0.5047, 0.8103], ["O", 0.3389, 0.5942, 0.8397], ["Sr", 0.8911, 0.7123, 0.6196], ["O", 0.1479, 0.9682, 0.8905], ["Sr", 0.3669, 0.3784, 0.9363], ["Zr", 0.0595, 0.3682, 0.9376], ["Zr", 0.2387, 0.3835, 0.8387], ["O", 0.0085, 0.2055, 0.6896], ["O", 0.4668, 0.5082, 0.6048]]}, "structure_after_r2scan": {"lattice_angstrom": [[9.567, 5.524, 0.0], [-9.567, 5.524, 0.0], [0.0, 0.0, 49.6]], "sites_fractional": [["Ga", 0.0011, 0.5099, 0.5682], ["Ga", 0.1644, 0.8274, 0.5667], ["Ga", 0.0008, 0.997, 0.5606], ["Ga", 0.161, 0.3252, 0.5665], ["Ga", 0.3254, 0.6545, 0.5652], ["Ga", 0.3368, 0.1639, 0.5681], ["Ga", 0.4877, 0.4922, 0.5677], ["Ga", 0.6821, 0.8243, 0.565], ["Ga", 0.5004, 0.9977, 0.5599], ["Ga", 0.6703, 0.3392, 0.5667], ["Ga", 0.8224, 0.6759, 0.564], ["Ga", 0.8317, 0.1651, 0.5679], ["N", 0.1666, 0.666, 0.5519], ["N", 0.3323, 0.9957, 0.5526], ["N", 0.1696, 0.1611, 0.5525], ["N", 0.3257, 0.4902, 0.5519], ["N", 0.5061, 0.829, 0.5558], ["N", 0.499, 0.3308, 0.554], ["N", 0.6499, 0.6521, 0.5501], ["N", 0.8346, 0.0012, 0.5528], ["N", 0.6671, 0.1672, 0.5531], ["N", 0.8345, 0.5097, 0.5533], ["N", 0.9994, 0.8312, 0.5517], ["N", 0.9955, 0.3349, 0.5545], ["Ga", 0.1656, 0.6659, 0.5134], ["Ga", 0.3313, 0.9999, 0.5132], ["Ga", 0.1689, 0.1678, 0.5132], ["Ga", 0.333, 0.4981, 0.5135], ["Ga", 0.5003, 0.8307, 0.5136], ["Ga", 0.5001, 0.3338, 0.5145], ["Ga", 0.664, 0.6635, 0.5122], ["Ga", 0.833, 0.0013, 0.5129], ["Ga", 0.6686, 0.1691, 0.5133], ["Ga", 0.8343, 0.5018, 0.5141], ["Ga", 0.0003, 0.832, 0.5126], ["Ga", 0.0002, 0.335, 0.5147], ["N", 0.0, 0.5, 0.5004], ["N", 0.1667, 0.8333, 0.5004], ["N", 0.0, 0.0, 0.5004], ["N", 0.1667, 0.3333, 0.5004], ["N", 0.3333, 0.6667, 0.5004], ["N", 0.3333, 0.1667, 0.5004], ["N", 0.5, 0.5, 0.5004], ["N", 0.6667, 0.8333, 0.5004], ["N", 0.5, 0.0, 0.5004], ["N", 0.6667, 0.3333, 0.5004], ["N", 0.8333, 0.6667, 0.5004], ["N", 0.8333, 0.1667, 0.5004], ["Ga", 0.0, 0.5, 0.461], ["Ga", 0.1667, 0.8333, 0.461], ["Ga", 0.0, 0.0, 0.461], ["Ga", 0.1667, 0.3333, 0.461], ["Ga", 0.3333, 0.6667, 0.461], ["Ga", 0.3333, 0.1667, 0.461], ["Ga", 0.5, 0.5, 0.461], ["Ga", 0.6667, 0.8333, 0.461], ["Ga", 0.5, 0.0, 0.461], ["Ga", 0.6667, 0.3333, 0.461], ["Ga", 0.8333, 0.6667, 0.461], ["Ga", 0.8333, 0.1667, 0.461], ["N", 0.1667, 0.6667, 0.448], ["N", 0.3333, 1.0, 0.448], ["N", 0.1667, 0.1667, 0.448], ["N", 0.3333, 0.5, 0.448], ["N", 0.5, 0.8333, 0.448], ["N", 0.5, 0.3333, 0.448], ["N", 0.6667, 0.6667, 0.448], ["N", 0.8333, 1.0, 0.448], ["N", 0.6667, 0.1667, 0.448], ["N", 0.8333, 0.5, 0.448], ["N", 0.0, 0.8333, 0.448], ["N", 1.0, 0.3333, 0.448], ["Ga", 0.1667, 0.6667, 0.4086], ["Ga", 0.3333, 1.0, 0.4086], ["Ga", 0.1667, 0.1667, 0.4086], ["Ga", 0.3333, 0.5, 0.4086], ["Ga", 0.5, 0.8333, 0.4086], ["Ga", 0.5, 0.3333, 0.4086], ["Ga", 0.6667, 0.6667, 0.4086], ["Ga", 0.8333, 1.0, 0.4086], ["Ga", 0.6667, 0.1667, 0.4086], ["Ga", 0.8333, 0.5, 0.4086], ["Ga", 0.0, 0.8333, 0.4086], ["Ga", 1.0, 0.3333, 0.4086], ["N", 0.0, 0.5, 0.3957], ["N", 0.1667, 0.8333, 0.3957], ["N", 0.0, 0.0, 0.3957], ["N", 0.1667, 0.3333, 0.3957], ["N", 0.3333, 0.6667, 0.3957], ["N", 0.3333, 0.1667, 0.3957], ["N", 0.5, 0.5, 0.3957], ["N", 0.6667, 0.8333, 0.3957], ["N", 0.5, 0.0, 0.3957], ["N", 0.6667, 0.3333, 0.3957], ["N", 0.8333, 0.6667, 0.3957], ["N", 0.8333, 0.1667, 0.3957], ["Ga", 0.0, 0.5, 0.3562], ["Ga", 0.1667, 0.8333, 0.3562], ["Ga", 0.0, 0.0, 0.3562], ["Ga", 0.1667, 0.3333, 0.3562], ["Ga", 0.3333, 0.6667, 0.3562], ["Ga", 0.3333, 0.1667, 0.3562], ["Ga", 0.5, 0.5, 0.3562], ["Ga", 0.6667, 0.8333, 0.3562], ["Ga", 0.5, 0.0, 0.3562], ["Ga", 0.6667, 0.3333, 0.3562], ["Ga", 0.8333, 0.6667, 0.3562], ["Ga", 0.8333, 0.1667, 0.3562], ["N", 0.1667, 0.6667, 0.3433], ["N", 0.3333, 1.0, 0.3433], ["N", 0.1667, 0.1667, 0.3433], ["N", 0.3333, 0.5, 0.3433], ["N", 0.5, 0.8333, 0.3433], ["N", 0.5, 0.3333, 0.3433], ["N", 0.6667, 0.6667, 0.3433], ["N", 0.8333, 1.0, 0.3433], ["N", 0.6667, 0.1667, 0.3433], ["N", 0.8333, 0.5, 0.3433], ["N", 0.0, 0.8333, 0.3433], ["N", 1.0, 0.3333, 0.3433], ["H", 0.3333, 1.0, 0.3228], ["H", 0.1667, 0.1667, 0.3228], ["H", 0.3333, 0.5, 0.3228], ["H", 0.5, 0.8333, 0.3228], ["H", 0.6667, 0.6667, 0.3228], ["H", 0.6667, 0.1667, 0.3228], ["H", 0.8333, 0.5, 0.3228], ["H", 0.0, 0.8333, 0.3228], ["H", 1.0, 0.3333, 0.3228], ["Ga", 0.9979, 0.4949, 0.9988], ["Ga", 0.1756, 0.8395, 0.9979], ["Ga", 0.0008, 0.0002, 0.0081], ["Ga", 0.1657, 0.3316, 0.0002], ["Ga", 0.3337, 0.6662, 0.0072], ["Ga", 0.3356, 0.1674, 0.9981], ["Ga", 0.5071, 0.5086, 0.0006], ["Ga", 0.6726, 0.8386, 0.0007], ["Ga", 0.5016, 0.0008, 0.9994], ["Ga", 0.6688, 0.3361, 0.9971], ["Ga", 0.8346, 0.6737, 0.9979], ["Ga", 0.8395, 0.1702, 0.9963], ["N", 0.1668, 0.6685, 0.0128], ["N", 0.3365, 0.0026, 0.0129], ["N", 0.1706, 0.1675, 0.0135], ["N", 0.3341, 0.4989, 0.0135], ["N", 0.5025, 0.8344, 0.0133], ["N", 0.5015, 0.3369, 0.0118], ["N", 0.672, 0.6734, 0.014], ["N", 0.8367, 0.0062, 0.0139], ["N", 0.6716, 0.169, 0.0113], ["N", 0.8328, 0.5031, 0.0118], ["N", 0.0069, 0.8352, 0.0132], ["N", 0.0007, 0.332, 0.0133], ["Ga", 0.1642, 0.6667, 0.0525], ["Ga", 0.3334, 0.0003, 0.0518], ["Ga", 0.1696, 0.1686, 0.0529], ["Ga", 0.3335, 0.4982, 0.053], ["Ga", 0.5019, 0.8355, 0.0529], ["Ga", 0.501, 0.3334, 0.0513], ["Ga", 0.6681, 0.6674, 0.0524], ["Ga", 0.8322, 0.0019, 0.0531], ["Ga", 0.6683, 0.1682, 0.0509], ["Ga", 0.8321, 0.4997, 0.0511], ["Ga", 0.0006, 0.8308, 0.0527], ["Ga", 0.999, 0.3326, 0.0519], ["N", 0.0, 0.5, 0.0653], ["N", 0.1667, 0.8333, 0.0653], ["N", 0.0, 0.0, 0.0653], ["N", 0.1667, 0.3333, 0.0653], ["N", 0.3333, 0.6667, 0.0653], ["N", 0.3333, 0.1667, 0.0653], ["N", 0.5, 0.5, 0.0653], ["N", 0.6667, 0.8333, 0.0653], ["N", 0.5, 0.0, 0.0653], ["N", 0.6667, 0.3333, 0.0653], ["N", 0.8333, 0.6667, 0.0653], ["N", 0.8333, 0.1667, 0.0653], ["Ga", 0.0, 0.5, 0.1047], ["Ga", 0.1667, 0.8333, 0.1047], ["Ga", 0.0, 0.0, 0.1047], ["Ga", 0.1667, 0.3333, 0.1047], ["Ga", 0.3333, 0.6667, 0.1047], ["Ga", 0.3333, 0.1667, 0.1047], ["Ga", 0.5, 0.5, 0.1047], ["Ga", 0.6667, 0.8333, 0.1047], ["Ga", 0.5, 0.0, 0.1047], ["Ga", 0.6667, 0.3333, 0.1047], ["Ga", 0.8333, 0.6667, 0.1047], ["Ga", 0.8333, 0.1667, 0.1047], ["N", 0.1667, 0.6667, 0.1176], ["N", 0.3333, 1.0, 0.1176], ["N", 0.1667, 0.1667, 0.1176], ["N", 0.3333, 0.5, 0.1176], ["N", 0.5, 0.8333, 0.1176], ["N", 0.5, 0.3333, 0.1176], ["N", 0.6667, 0.6667, 0.1176], ["N", 0.8333, 1.0, 0.1176], ["N", 0.6667, 0.1667, 0.1176], ["N", 0.8333, 0.5, 0.1176], ["N", 0.0, 0.8333, 0.1176], ["N", 1.0, 0.3333, 0.1176], ["Ga", 0.1667, 0.6667, 0.1571], ["Ga", 0.3333, 1.0, 0.1571], ["Ga", 0.1667, 0.1667, 0.1571], ["Ga", 0.3333, 0.5, 0.1571], ["Ga", 0.5, 0.8333, 0.1571], ["Ga", 0.5, 0.3333, 0.1571], ["Ga", 0.6667, 0.6667, 0.1571], ["Ga", 0.8333, 1.0, 0.1571], ["Ga", 0.6667, 0.1667, 0.1571], ["Ga", 0.8333, 0.5, 0.1571], ["Ga", 0.0, 0.8333, 0.1571], ["Ga", 1.0, 0.3333, 0.1571], ["N", 0.0, 0.5, 0.17], ["N", 0.1667, 0.8333, 0.17], ["N", 0.0, 0.0, 0.17], ["N", 0.1667, 0.3333, 0.17], ["N", 0.3333, 0.6667, 0.17], ["N", 0.3333, 0.1667, 0.17], ["N", 0.5, 0.5, 0.17], ["N", 0.6667, 0.8333, 0.17], ["N", 0.5, 0.0, 0.17], ["N", 0.6667, 0.3333, 0.17], ["N", 0.8333, 0.6667, 0.17], ["N", 0.8333, 0.1667, 0.17], ["Ga", 0.0, 0.5, 0.2095], ["Ga", 0.1667, 0.8333, 0.2095], ["Ga", 0.0, 0.0, 0.2095], ["Ga", 0.1667, 0.3333, 0.2095], ["Ga", 0.3333, 0.6667, 0.2095], ["Ga", 0.3333, 0.1667, 0.2095], ["Ga", 0.5, 0.5, 0.2095], ["Ga", 0.6667, 0.8333, 0.2095], ["Ga", 0.5, 0.0, 0.2095], ["Ga", 0.6667, 0.3333, 0.2095], ["Ga", 0.8333, 0.6667, 0.2095], ["Ga", 0.8333, 0.1667, 0.2095], ["N", 0.1667, 0.6667, 0.2224], ["N", 0.3333, 1.0, 0.2224], ["N", 0.1667, 0.1667, 0.2224], ["N", 0.3333, 0.5, 0.2224], ["N", 0.5, 0.8333, 0.2224], ["N", 0.5, 0.3333, 0.2224], ["N", 0.6667, 0.6667, 0.2224], ["N", 0.8333, 1.0, 0.2224], ["N", 0.6667, 0.1667, 0.2224], ["N", 0.8333, 0.5, 0.2224], ["N", 0.0, 0.8333, 0.2224], ["N", 1.0, 0.3333, 0.2224], ["H", 0.3333, 1.0, 0.2429], ["H", 0.1667, 0.1667, 0.2429], ["H", 0.3333, 0.5, 0.2429], ["H", 0.5, 0.8333, 0.2429], ["H", 0.6667, 0.6667, 0.2429], ["H", 0.6667, 0.1667, 0.2429], ["H", 0.8333, 0.5, 0.2429], ["H", 0.0, 0.8333, 0.2429], ["H", 1.0, 0.3333, 0.2429], ["Sr", 0.2138, 0.1741, 0.6966], ["Zr", 0.2691, 0.4333, 0.6285], ["Zr", 0.4923, 0.0062, 0.7969], ["O", 0.8144, 0.1482, 0.6047], ["Sr", 0.599, 0.0758, 0.8654], ["O", 0.7372, 0.3353, 0.8601], ["Zr", 0.6979, 0.695, 0.7459], ["Sr", 0.7508, 0.3953, 0.9064], ["Sr", 0.7155, 0.3957, 0.7002], ["Zr", 0.356, 0.7048, 0.7425], ["O", 0.1747, 0.8297, 0.9607], ["O", 0.1754, 0.1911, 0.7478], ["O", 0.2911, 0.6143, 0.6004], ["O", 0.646, 0.1915, 0.8131], ["O", 0.0679, 0.7509, 0.8487], ["O", 0.8635, 0.1658, 0.9597], ["Zr", 0.8594, 0.3326, 0.624], ["O", 0.4402, 0.1547, 0.7774], ["O", 0.6561, 0.5918, 0.908], ["O", 0.5193, 0.5592, 0.9652], ["O", 0.1689, 0.3139, 0.9642], ["O", 0.0695, 0.6492, 0.6614], ["O", 0.4419, 0.9132, 0.7012], ["N", 0.2031, 0.633, 0.714], ["Zr", 0.2352, 0.7972, 0.6905], ["O", 0.9071, 0.2511, 0.7933], ["Sr", 0.0713, 0.3452, 0.7578], ["O", 0.436, 0.9003, 0.7607], ["Sr", 0.1602, 0.6451, 0.8132], ["O", 0.8338, 0.1347, 0.8509], ["N", 0.1543, 0.2311, 0.9069], ["O", 0.6876, 0.6, 0.6536], ["O", 0.3259, 0.1537, 0.9615], ["Sr", 0.0268, 0.4179, 0.6871], ["Sr", 0.4166, 0.36, 0.7589], ["O", 0.8335, 0.9027, 0.7352], ["Sr", 0.5342, 0.6591, 0.8748], ["O", 0.3704, 0.1218, 0.8514], ["Sr", 0.9582, 0.1065, 0.6429], ["N", 0.9773, 0.6337, 0.9086], ["Zr", 0.9939, 0.6576, 0.9469], ["Sr", 0.1189, 0.5665, 0.8817], ["N", 0.4904, 0.6283, 0.7387], ["Sr", 0.0502, 0.9439, 0.7504], ["O", 0.9941, 0.5345, 0.6051], ["O", 0.3923, 0.3972, 0.8647], ["O", 0.7335, 0.9211, 0.6631], ["Sr", 0.5411, 0.3563, 0.6338], ["O", 0.6975, 0.8722, 0.965], ["O", 0.3443, 0.6206, 0.65], ["Sr", 0.5697, 0.3663, 0.8346], ["Sr", 0.2295, 0.092, 0.8093], ["Sr", 0.7939, 0.0697, 0.7125], ["N", 0.6876, 0.588, 0.7823], ["Sr", 0.9029, 0.7684, 0.881], ["O", 0.4672, 0.2975, 0.7113], ["Sr", 0.8678, 0.8121, 0.6857], ["O", 0.3266, 0.3418, 0.6559], ["O", 0.7909, 0.7831, 0.5928], ["N", 0.9991, 0.4846, 0.9617], ["O", 0.5936, 0.9046, 0.8083], ["O", 0.7065, 0.3588, 0.6024], ["Sr", 0.5734, 0.0115, 0.6606], ["N", 0.7539, 0.284, 0.6577], ["Sr", 0.7528, 0.3569, 0.7715], ["Sr", 0.6009, 0.7273, 0.6313], ["O", 0.4863, 0.9831, 0.9631], ["O", 0.2312, 0.532, 0.9224], ["Sr", 0.8428, 0.0212, 0.8108], ["O", 0.4379, 0.2345, 0.9097], ["Zr", 0.2476, 0.905, 0.8609], ["O", 0.9469, 0.3167, 0.903], ["O", 0.7249, 0.6685, 0.8419], ["O", 0.0686, 0.4136, 0.8423], ["Zr", 0.5015, 0.1504, 0.9406], ["O", 0.6439, 0.3184, 0.9602], ["N", 0.7382, 0.6132, 0.7152], ["O", 0.5743, 0.7944, 0.9192], ["O", 0.8393, 0.3038, 0.7286], ["O", 0.1239, 0.1741, 0.8506], ["N", 0.3202, 0.8854, 0.6482], ["Zr", 0.8607, 0.3261, 0.8295], ["Zr", 0.9717, 0.1654, 0.8835], ["Zr", 0.7203, 0.0087, 0.9319], ["O", 0.0648, 0.3863, 0.6392], ["Zr", 0.6716, 0.6981, 0.9412], ["O", 0.2548, 0.5844, 0.7743], ["Sr", 0.0848, 0.0269, 0.9366], ["O", 0.9804, 0.8805, 0.7976], ["N", 0.618, 0.1026, 0.915], ["Sr", 0.3579, 0.7881, 0.9292], ["Zr", 0.2797, 0.1926, 0.882], ["O", 0.1551, 0.276, 0.6013], ["O", 0.3589, 0.1479, 0.6043], ["O", 0.328, 0.3576, 0.8058], ["O", 0.1768, 0.926, 0.709], ["Sr", 0.4956, 0.6558, 0.8001], ["Sr", 0.4163, 0.0692, 0.7315], ["Zr", 0.2297, 0.9804, 0.6281], ["Zr", 0.845, 0.6735, 0.8103], ["N", 0.8468, 0.7101, 0.9607], ["Sr", 0.4962, 0.5328, 0.6918], ["O", 0.3418, 0.824, 0.8805], ["Zr", 0.2059, 0.6838, 0.6304], ["O", 0.3181, 0.9093, 0.819], ["N", 0.1504, 0.8168, 0.6037], ["O", 0.0537, 0.9458, 0.6468], ["N", 0.8632, 0.9922, 0.9069], ["N", 0.8885, 0.5104, 0.8098], ["O", 0.3496, 0.6, 0.8391], ["Sr", 0.9043, 0.681, 0.6279], ["O", 0.1622, 0.9748, 0.8897], ["Sr", 0.3694, 0.3889, 0.9338], ["Zr", 0.0586, 0.3694, 0.9383], ["Zr", 0.2458, 0.3908, 0.8383], ["O", 0.0075, 0.184, 0.6894], ["O", 0.4684, 0.4944, 0.6045]]}, "definitions": "The barrier for holes is the channel's valence edge less the insulator's, and that for electrons is the insulator's conduction edge less the channel's. By our own rule, the glass's valence edge passes over one filled level for every 20 anions, which in oxides usually puts it 0.2 to 0.7 eV under the highest, and with nitrogen can put it further. Its conduction edge passes over up to as many empty levels that are spread over fewer than ten atoms.", "run_times": ["r²SCAN and HSE06 on the channel's crystal (4 atoms): 11 s on 16 vCPUs (Intel Xeon).", "melt, quench and vibrations of the glass with PET-MAD, 6 runs (102 atoms): 795 to 1,786 s each on 4 vCPUs (AMD EPYC, Intel Xeon).", "r²SCAN relaxation of the glass in the DFT code, 6 runs (102 atoms): 245 to 1,471 s each on 16 vCPUs (AMD EPYC, Intel Xeon).", "levels of the glass in the DFT code, once with HSE06 and twice with dielectric-dependent PBE0, 6 runs (102 atoms): 294 to 560 s each on 16 vCPUs (AMD EPYC, Intel Xeon).", "melt and quench of the insulator on the channel with PET-MAD, 10 runs (285 atoms): 606 to 1,648 s each on 16 vCPUs (AMD EPYC, Intel Xeon).", "r²SCAN relaxation of the stack in the DFT code, 10 runs (375 atoms): 519 to 2,625 s each on 16 vCPUs (AMD EPYC, Intel Xeon)."]}